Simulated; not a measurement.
{"formula": "Eu4OI6", "space_group": "P6_3mc", "property": "electric field gradients and quadrupole couplings", "method": {"name": "r²SCAN+rVV10", "program": "dft", "known_error": "In our tests on 74 crystals, none a known magnet or with a U, 83 quadrupole couplings lay typically 10% from the measured ones, but small ones can be far off, and in four salts with nearly degenerate d orbitals Fe's Mössbauer splittings were mostly 1.6 to 3 times too large."}, "notes": ["The gradients are for atoms at rest. Vzz is the tensor's principal value of largest size. A coupling is the size of eQVzz/h, for the isotope's tabulated quadrupole moment Q (Stone, IAEA, INDC(NDS)-0833, 2021). A site's number counts its element's sites in the structure's order.", "Spin–orbit coupling is left out, which can move the gradients at and beside Eu and I. In our tests it moved some heavy elements' by next to nothing, and Bi's in Bi₂Se₃ by over half.", "We haven't compared a gradient at Eu with measurement, so the known error doesn't cover it.", "The gradients are those of the magnetic state, whose order, uneven filling of the orbitals or slight distortion can give a site a gradient or an asymmetry that the structure's symmetry forbids. Where it makes a site's atoms differ, the largest is given. An NQR line leaves out the hyperfine field of that order, which would split it.", "The remaining notes are on the crystal's structure and ground state.", "r²SCAN can make the volume of a compound of divalent Eu 5% too small.", "r²SCAN puts europium's filled 4f states too high, so the real gap may be much wider than r²SCAN's.", "With spin–orbit coupling a gap in r²SCAN+rVV10 is usually too narrow, so it needn't be nearer the real one than the gap without.", "r²SCAN+rVV10 can choose the wrong magnetic order, or give one to a crystal that really has none."], "caution": "The crystal's structure or ground state is in some doubt; see the notes after the results.", "structure": {"cell": {"a": 10.336, "c": 7.951}, "sites": [["Eu", "2b", "1/3", "2/3", 0], ["Eu", "6c", 0.2062, 0.7938, 0.3893], ["O", "2b", "1/3", "2/3", 0.2961], ["I", "6c", 0.1343, 0.8657, 0.0115], ["I", "6c", 0.465, 0.535, 0.6956]], "relaxed_in": "r²SCAN+rVV10", "starting_structure": "a measured one from the Crystallography Open Database"}, "values": {"sites": {"Eu1": {"Vzz_1e21_V_per_m2": -22.9, "asymmetry": 0.0, "isotope": "151Eu", "quadrupole_coupling_size_MHz": 501, "highest_NQR_line_MHz": 150}, "Eu2": {"Vzz_1e21_V_per_m2": -18.1, "asymmetry": 0.24, "isotope": "151Eu", "quadrupole_coupling_size_MHz": 394, "highest_NQR_line_MHz": 117}, "O": {"Vzz_1e21_V_per_m2": 0.5, "asymmetry": 0.0, "isotope": "17O", "quadrupole_coupling_size_MHz": 0.312, "highest_NQR_line_MHz": 0.093}, "I1": {"Vzz_1e21_V_per_m2": -7.02, "asymmetry": 0.73, "Vzz_axis": "at 63° to its shortest bond (to Eu)", "isotope": "127I", "quadrupole_coupling_size_MHz": 117, "highest_NQR_line_MHz": 32.3}, "I2": {"Vzz_1e21_V_per_m2": 11.5, "asymmetry": 0.66, "Vzz_axis": "at 38° to its shortest bond (to Eu)", "isotope": "127I", "quadrupole_coupling_size_MHz": 192, "highest_NQR_line_MHz": 53.6}}}, "ground_state": {"method": "r²SCAN+rVV10", "program": "dft", "energy_above_hull_meV_per_atom": 0, "magnetic_order": "ferromagnetic"}, "notes_on_the_results": {"notes": ["By Löwdin's projections, I1's p orbital along the axis of Vzz holds 1.81 electrons, and the two across it 1.76 each on average; I2's p orbital along the axis of Vzz holds 1.71 electrons, and the two across it 1.78 each on average. These counts move charge from anions to cations, so they compare only between sites with like neighbours, and to about 0.03 electron. In our tests an imbalance of under 0.2 electron followed the gradient poorly.", "The remaining notes are on the crystal's structure and ground state.", "The ground state's band edges weren't searched for again with spin–orbit coupling, so its gap with that may be too wide."]}, "run_times": {"this_property": ["r²SCAN+rVV10 single point with electric field gradients (22 atoms, 96 k-points, spin-polarised): 3.2 min on 16 vCPUs (AMD EPYC).", "r²SCAN+rVV10 single point (22 atoms, 96 k-points, spin-polarised): 3.5 min on 16 vCPUs (AMD EPYC).", "Together these used 1.8 vCPU-hours."]}}